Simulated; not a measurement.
{"formula": "Sr6CaHf(BO3)6", "space_group": "R-3", "property": "point defect", "of": {"defect": "Al on Hf's site"}, "method": {"name": "DD-RSH-CAM supercell at one k-point, with the atoms held where r²SCAN left them after a search in PBEsol, and corrected for its size", "program": "VASP 6.6.1, with our DFT code for the band gap and the permittivities, and pydefect 0.10.1 for the correction", "known_error": "Four deep acceptors' levels were 0.4 to 1.2 eV deeper than measured."}, "notes": ["Charges from +1 to −1 were calculated, in a supercell of 128 atoms whose images lie 12.3 Å apart. There, at one mean-value k-point, away from Γ, VASP relaxed eight defect structures with PBEsol, and then, with r²SCAN, the best at each charge that the defect held. A relaxation stops, often at its first step in the second functional, once it is predicted to gain under 4 meV more in the first or 8 meV in the second, and that gain is counted. One that runs out of steps may have up to 50 meV left. The size correction (after Kumagai and Oba) uses a static permittivity of 11.5 to 11.7 by axis.", "Only the nearest neighbours are listed, so longer bonds may be left out.", "The remaining notes are on the crystal's structure and ground state.", "The gap in r²SCAN is typically 20 to 30% too narrow, by our tests."], "caution": "Some of these results are doubtful; see the notes after them.", "values": {"host_band_gap_eV": 8.57, "stable_charges": [0, -1], "further_charges_may_be_stable": true, "transition_levels": [{"charges": "0/-1", "above_valence_band_eV": 2.23, "below_conduction_band_eV": 6.34}]}, "structure": {"cell": {"a": 12.291, "c": 9.325}, "sites": [["Sr", "18f", 0.0362, 0.4666, 0.3128], ["Ca", "3a", 0, 0, 0], ["Hf", "3b", 0, 0, 0.5], ["B", "18f", 0.0597, 0.1961, 0.2376], ["O", "18f", 0.0068, 0.2641, 0.1906], ["O", "18f", 0.0345, 0.8669, 0.1538], ["O", "18f", 0.0437, 0.1587, 0.3825]], "relaxed_in": "r²SCAN", "starting_structure": "a calculated one from the Materials Cloud three-dimensional crystals database, as copied in the data set Massive Atomic Diversity"}, "ground_state": {"method": "r²SCAN", "program": "our DFT code", "energy_above_hull_meV_per_atom": 0, "magnetic_order": "none"}, "notes_on_the_results": {"notes": ["VASP then ran DD-RSH-CAM on three of the defect's structures and on the perfect cell, with the atoms held. Those are the states that were stable in r²SCAN or might become so, and the hybrid hasn't tested any other charge. The valence-band top is the perfect cell's highest level, moved by r²SCAN's step from its k-point to the true top, and the gap of 8.6 eV is DD-RSH-CAM's by our DFT code. These values leave out spin–orbit coupling, which narrows the ground state's gap by 0.03 eV. DD-RSH-CAM's share of exact exchange falls from 100% at short range to 33% at long range, which is the inverse of the crystal's electronic permittivity, and is half way between at 0.3 Å. Where a band edge is made of d levels whose shell isn't full, DD-RSH-CAM's gap can be far too wide: by 1 to 3 eV in the monoxides from MnO to NiO (Liu et al., 2020, J. Phys.: Condens. Matter 32, 015502). In our tests it is 0.7 eV too wide in TiO₂, whose shell is empty, and in LiCoO₂, whose cobalt has no moment, it is 6.5 eV where HSE06 gives 4.2.", "As the Fermi level rises through the gap, the defect's charge goes from 0 to −1. (0/−1) lies 2.23 eV above the valence-band top and 6.34 eV below the conduction-band bottom. No positive state was found to be stable in the gap (but no starting structure put a second hole into the first one's distortion).", "Counting from the valence-band top, the study from r²SCAN's energies, in HSE06's gap of 6.5 eV, has (0/−1) at 1.54 eV. That puts (0/−1) 4.92 eV below HSE06's conduction-band bottom. That study's energy at a charge of 0 isn't plain r²SCAN's, whose self-interaction tends to spread a carrier. The trapped hole's energy is taken from its orbital, as calculated in the same structure without that carrier.", "At a charge of −1, it has 6 O at 1.93 Å, where Hf had 6 O at 2.06 Å. At a charge of 0, with one unpaired electron and 92% of the atoms' spin on two O, it has 6 O at 1.90 to 1.96 Å, where Hf had 6 O at 2.06 Å.", "At a charge of 0, DD-RSH-CAM leaves a force of 0.9 eV/Å, net of any in the perfect cell, on an atom, so that state might gain up to some tenths of an eV by relaxing. With self-interaction taken out, the study in r²SCAN traps a hole 1.54 eV from the valence-band top, at a charge of 0. Methods can differ by half an eV or more on such a carrier, even on one structure."]}, "run_times": {"this_property": ["Our DFT code, r²SCAN DFPT permittivity and Born charges with their ground state (32 atoms, 3×3×3 k-mesh, further k-points of its own for the field's response): 21 s on 16 vCPUs (AMD EPYC).", "Our DFT code, RPA@r²SCAN dielectric matrix at one q-point with its ground state (32 atoms, 1 k-point, 1,697 empty bands, 150 eV screening cutoff): 35 s on 16 vCPUs (AMD EPYC).", "Our DFT code, DD-RSH-CAM single point (32 atoms, 3×3×3 k-mesh): 1.8 min on 16 vCPUs (AMD EPYC).", "Our DFT code, DD-RSH-CAM's screened stand-in single point with band energies (32 atoms, 3×3×3 k-mesh, bands at 1 k-point): 2.1 min on 16 vCPUs (AMD EPYC).", "Our DFT code, HSE06 single point with band energies (32 atoms, 3×3×3 k-mesh, bands at 1 k-point): 1.8 min on 16 vCPUs (AMD EPYC).", "Our DFT code, r²SCAN single point with band energies (32 atoms, 54 k-points, bands at 4 k-points): 8 s on 16 vCPUs (AMD EPYC).", "Our DFT code, r²SCAN DFPT Γ-point phonons, permittivity and Born charges with their ground state (32 atoms, 3×3×3 k-mesh, further k-points of its own for the field's response): 65 s on 16 vCPUs (AMD EPYC).", "pydefect, finite-size charge corrections, 13 runs: 2 to 6 s each on 4 vCPUs, summing to 35 s.", "Its runs, timed or not, include those on the perfect crystal, and the semilocal search for the defect's structures."]}}